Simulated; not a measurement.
{"formula": "Nb6Mo3Ru", "space_group": "P2_1/m", "property": "Mössbauer parameters", "of": {"nucleus": "99Ru"}, "method": {"name": "r²SCAN", "program": "dft", "known_error": "In our tests its isomer shifts missed 11 measured ones by 0.06 mm/s on average, of a range of 1.9."}, "notes": ["The parameters are for atoms at rest. Velocities are for the γ ray of 89.4 keV. The coupling is eQVzz, for the excited level's tabulated quadrupole moment Q of +231 mb (Stone, IAEA, INDC(NDS)-0833, 2021).", "The isomer shift is against Ru metal, from the density at the nucleus by a straight line that is fitted to the measured shifts of 11 sites. Four of those are complex ions, which we calculated in salts of our own choice. We haven't compared this nucleus's calculated couplings with measured ones."], "caution": "Some of these results are doubtful; see the notes after them.", "structure": {"cell": {"a": 7.898, "b": 4.558, "c": 9.664, "beta": 105.91}, "sites": [["Nb", "2e", 0.0461, 0.25, 0.3985], ["Nb", "2e", 0.252, 0.25, 0.9971], ["Nb", "2e", 0.3505, 0.25, 0.2971], ["Nb", "2e", 0.4469, 0.25, 0.6025], ["Nb", "2e", 0.6512, 0.25, 0.1966], ["Nb", "2e", 0.8541, 0.25, 0.8047], ["Mo", "2e", 0.1519, 0.25, 0.7012], ["Mo", "2e", 0.7483, 0.25, 0.5006], ["Mo", "2e", 0.949, 0.25, 0.1001], ["Ru", "2e", 0.5495, 0.25, 0.9021]], "relaxed_in": "r²SCAN", "starting_structure": "a calculated one from the Alexandria database"}, "values": {"sites": {"Ru": {"isomer_shift_mm_per_s": 0.06, "quadrupole_coupling_mm_per_s": -0.09, "Vzz_1e21_V_per_m2": -1.13, "asymmetry": 0.5, "Vzz_axis": "at 54° to its shortest bond (to Nb)"}}}, "ground_state": {"method": "r²SCAN", "program": "dft", "energy_above_hull_meV_per_atom": 7, "magnetic_order": "none"}, "notes_on_the_results": {"notes": ["At Ru, a coarser mesh of k-points changes the quadrupole coupling by 0.01 mm/s.", "By Löwdin's projections, Ru's d orbitals hold 7.27 electrons, and dxy + dx²−y² − (dxz + dyz)/2 − dz² is +0.02, with z along the axis of Vzz. These counts move charge from anions to cations, so they compare only between sites with like neighbours, and to about 0.03 electron. A positive imbalance makes Vzz more positive, but uneven p orbitals, which aren't counted, often outweigh it."]}, "run_times": {"this_property": ["r²SCAN single point with electric field gradients, 2 runs (20 atoms): 26 s (270 k-points) and 31 s (540 k-points) on 16 vCPUs (AMD EPYC).", "r²SCAN single point (20 atoms, 270 k-points): 39 s on 16 vCPUs (Intel Xeon).", "Together these used 26 vCPU-minutes."]}}